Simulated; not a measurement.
{"film": "amorphous InGaZnO₄ of low density (5.53 g/cm³)", "defect": "an oxygen vacancy", "method": "Plane-wave PAW DFT in VASP 6.6.1, with the potentials In_d, Ga_d_GW, Zn, O and H, at 450 eV, in a periodic amorphous cell of about 72 metal atoms, made self-consistent at the one k-point (¼, ¼, ¼). Each run begins with a rough one in PBEsol, which in a charged cell gives a BRMIX warning, as it starts from neutral atoms. Every run is a single point at a structure that r²SCAN relaxed in our DFT code, in a cell that a learned potential had quenched. A defect's structure is a minimum from a search about one site. It needn't be the lowest there, nor its charge the stable one. The cell has one defect for about 100 O, and a uniform background cancels any charge. Its O are matched to the perfect film's by the least movement, which also names any vacant site, and a distance from the defect is from the nearest of that site and its H. The O K edge is the absorption of X-rays by one O's 1s electron, in the dipole approximation, as the mean of three polarisations. The cell is made self-consistent, without spin, with a whole 1s electron or half of one taken from that O and from the cell, in the meta-GGA r²SCAN or LAK. With that density held, the empty levels are found at four special k-points. A line's energy is its level, plus the cost in total energy of the whole hole in the same functional, plus one constant for each method, which puts crystalline ZnO's highest peak at 537.6 eV, the median of seven published spectra, which span 1.1 eV. Lines are Gaussians, 1 eV wide at half height, and there are no vibrations or excitations of a second electron. Everything is for 528 to 548 eV. The edge is where the cross-section first reaches 0.25 Mb, the mean energy is weighted by it, and a peak is a maximum that stands out by 3% of the highest. An initial-state shift is the depth of r²SCAN's 1s level with no hole, less the mean in the perfect cell. For that, the levels of the half of the atoms that lie furthest from the defect are aligned with the perfect cell's. The O is the hydroxyl's, or at a vacancy the one within 4 Å whose level the vacancy changes most, up or down. It's compared with the O at the same site of the perfect film. A film's spectrum would be the mean over all its O. In, Ga and Zn count as bonded to O within 2.65, 2.35 and 2.5 Å, and to H within 2.45, 2.2 and 2.25, and H to O within 1.3. Sites with no such form, which can be most of them, give no value. Two sites that lead to one form count once, and a quantity is over those that have it in all its methods.", "film's_making": "The film is modelled by 8 cubic, periodic and stoichiometric cells of 168 atoms, with no surface and no hydrogen of their own. A learned potential cooled each from a melt, at 10 K/ps from 1,900 to 700 K, in a swollen box that it then released, which left it less dense, with wider voids. r²SCAN relaxed the cells to zero pressure, though a cube keeps a shear stress of about 1 GPa, and aged them: it put a vacancy (neutral, and +2) or a proton at each O, or a hydride beside each metal atom, relaxed, undid that and relaxed again, and kept any form that was over 0.04 eV lower with no O–O or metal–metal bond. A wider search can still find lower ones. A sputtered or ALD film isn't made so, and its structure may differ.", "known_errors": "At three sites in r²SCAN with a whole hole, a 3×3×3 mesh in place of the four k-points changed the cross-section by 1% on average, and moved the edge and peaks by at most 0.1 eV, though a faint peak can come or go. No larger cell was tried, and no second code has repeated a spectrum.", "lab_check": "Six measured peaks of crystalline β-Ga₂O₃, In₂O₃ and Mg(OH)₂ were compared with our nearest ones. On the scale that we had fixed beforehand, from the highest peaks of ZnO and MgO, r²SCAN's with a whole hole were 1.0 eV off on average, or 30% of the peaks' spacing, which misses our bar of 15%. That matched different peaks of MgO, so after seeing the spectra we set the scale here on ZnO alone. On it the miss is 0.5 eV (15%) with a whole hole in either functional, which is no fresh test. Half a hole does as well on the oxides, but gives no separate first peak in the hydroxide. The heights weren't checked, and we found no measured spectrum of a film like these or of a defect.", "summary_of": "O K edges", "density_g/cm³": 5.53, "cells": 8, "the change from the perfect film in the edge of the most changed O within 4 Å at charge +2, in eV": {"values": 33, "how_many_of_those_are_of_a_form_that": {"lies over another that a wider search found at its site": 3, "leaves a lasting rearrangement of the film": 11}, "mean": {"r²SCAN, whole hole": -0.19, "r²SCAN, half a hole": -0.23, "LAK, whole hole": -0.22}, "standard_deviation": {"r²SCAN, whole hole": 0.51, "r²SCAN, half a hole": 0.5, "LAK, whole hole": 0.52}, "least": {"r²SCAN, whole hole": -1.4, "r²SCAN, half a hole": -1.17, "LAK, whole hole": -1.31}, "most": {"r²SCAN, whole hole": 0.72, "r²SCAN, half a hole": 0.8, "LAK, whole hole": 0.67}, "mean_by_the_atom's_neighbours,_or_for_a_hydroxyl's_H_by_its_O's": {"GaZn3 (3 values)": {"r²SCAN, whole hole": 0.07, "r²SCAN, half a hole": -0.02, "LAK, whole hole": 0.05}, "In2Ga (5 values)": {"r²SCAN, whole hole": -0.3, "r²SCAN, half a hole": -0.36, "LAK, whole hole": -0.31}, "In2GaZn (3 values)": {"r²SCAN, whole hole": -0.27, "r²SCAN, half a hole": -0.32, "LAK, whole hole": -0.34}, "InGaZn (4 values)": {"r²SCAN, whole hole": -0.19, "r²SCAN, half a hole": -0.35, "LAK, whole hole": -0.22}, "InGaZn2 (4 values)": {"r²SCAN, whole hole": -0.14, "r²SCAN, half a hole": -0.28, "LAK, whole hole": -0.22}}}, "the change from the perfect film in the edge of the most changed O within 4 Å at charge 0, in eV": {"values": 32, "how_many_of_those_are_of_a_form_that": {"leaves a lasting rearrangement of the film": 2, "is shallow in r²SCAN, and may ionise in a larger cell": 2}, "mean": {"r²SCAN, whole hole": -0.29, "r²SCAN, half a hole": -0.38, "LAK, whole hole": -0.29}, "standard_deviation": {"r²SCAN, whole hole": 0.38, "r²SCAN, half a hole": 0.4, "LAK, whole hole": 0.38}, "most": {"r²SCAN, whole hole": 0.66, "r²SCAN, half a hole": 0.69, "LAK, whole hole": 0.61}, "mean_by_the_atom's_neighbours,_or_for_a_hydroxyl's_H_by_its_O's": {"Ga2Zn (5 values)": {"r²SCAN, whole hole": -0.29, "r²SCAN, half a hole": -0.37, "LAK, whole hole": -0.28}, "In2Ga (5 values)": {"r²SCAN, whole hole": -0.2, "r²SCAN, half a hole": -0.31, "LAK, whole hole": -0.18}, "InGa2 (4 values)": {"r²SCAN, whole hole": -0.38, "r²SCAN, half a hole": -0.46, "LAK, whole hole": -0.38}, "InGaZn (7 values)": {"r²SCAN, whole hole": -0.35, "r²SCAN, half a hole": -0.44, "LAK, whole hole": -0.36}}}, "the change from the perfect film in the mean energy of the most changed O within 4 Å at charge +2, in eV": {"values": 33, "how_many_of_those_are_of_a_form_that": {"lies over another that a wider search found at its site": 3, "leaves a lasting rearrangement of the film": 11}, "mean": {"r²SCAN, whole hole": -0.14, "r²SCAN, half a hole": -0.19, "LAK, whole hole": -0.16}, "standard_deviation": {"r²SCAN, whole hole": 0.22, "r²SCAN, half a hole": 0.25, "LAK, whole hole": 0.21}, "least": {"r²SCAN, whole hole": -0.66, "r²SCAN, half a hole": -0.68, "LAK, whole hole": -0.63}, "most": {"r²SCAN, whole hole": 0.56, "r²SCAN, half a hole": 0.59, "LAK, whole hole": 0.51}, "mean_by_the_atom's_neighbours,_or_for_a_hydroxyl's_H_by_its_O's": {"GaZn3 (3 values)": {"r²SCAN, whole hole": -0.34, "r²SCAN, half a hole": -0.33, "LAK, whole hole": -0.33}, "In2Ga (5 values)": {"r²SCAN, whole hole": 0.02, "r²SCAN, half a hole": -0.04, "LAK, whole hole": 0.02}, "In2GaZn (3 values)": {"r²SCAN, whole hole": -0.18, "r²SCAN, half a hole": -0.31, "LAK, whole hole": -0.2}, "InGaZn (4 values)": {"r²SCAN, whole hole": -0.2, "r²SCAN, half a hole": -0.25, "LAK, whole hole": -0.21}, "InGaZn2 (4 values)": {"r²SCAN, whole hole": -0.16, "r²SCAN, half a hole": -0.23, "LAK, whole hole": -0.17}}}, "the change from the perfect film in the mean energy of the most changed O within 4 Å at charge 0, in eV": {"values": 32, "how_many_of_those_are_of_a_form_that": {"leaves a lasting rearrangement of the film": 2, "is shallow in r²SCAN, and may ionise in a larger cell": 2}, "mean": {"r²SCAN, whole hole": 0.02, "r²SCAN, half a hole": -0.06, "LAK, whole hole": 0.02}, "standard_deviation": {"r²SCAN, whole hole": 0.18, "r²SCAN, half a hole": 0.2, "LAK, whole hole": 0.18}, "least": {"r²SCAN, whole hole": -0.26, "r²SCAN, half a hole": -0.44, "LAK, whole hole": -0.28}, "most": {"r²SCAN, whole hole": 0.39, "r²SCAN, half a hole": 0.33, "LAK, whole hole": 0.36}, "mean_by_the_atom's_neighbours,_or_for_a_hydroxyl's_H_by_its_O's": {"Ga2Zn (5 values)": {"r²SCAN, whole hole": 0.09, "r²SCAN, half a hole": 0.07, "LAK, whole hole": 0.08}, "In2Ga (5 values)": {"r²SCAN, whole hole": 0.02, "r²SCAN, half a hole": -0.05, "LAK, whole hole": 0.02}, "InGa2 (4 values)": {"r²SCAN, whole hole": 0.04, "r²SCAN, half a hole": -0.05, "LAK, whole hole": 0.04}, "InGaZn (7 values)": {"r²SCAN, whole hole": 0.0, "r²SCAN, half a hole": -0.11, "LAK, whole hole": 0.0}}}, "the edge of the most changed O within 4 Å at charge +2, in eV": {"values": 33, "how_many_of_those_are_of_a_form_that": {"lies over another that a wider search found at its site": 3, "leaves a lasting rearrangement of the film": 11}, "mean": {"r²SCAN, whole hole": 531.8, "r²SCAN, half a hole": 531.74, "LAK, whole hole": 531.69}, "standard_deviation": {"r²SCAN, whole hole": 0.72, "r²SCAN, half a hole": 0.74, "LAK, whole hole": 0.72}, "least": {"r²SCAN, whole hole": 530.36, "r²SCAN, half a hole": 530.47, "LAK, whole hole": 530.29}, "most": {"r²SCAN, whole hole": 533.22, "r²SCAN, half a hole": 533.23, "LAK, whole hole": 533.13}, "mean_by_the_atom's_neighbours,_or_for_a_hydroxyl's_H_by_its_O's": {"GaZn3 (3 values)": {"r²SCAN, whole hole": 532.46, "r²SCAN, half a hole": 532.4, "LAK, whole hole": 532.3}, "In2Ga (5 values)": {"r²SCAN, whole hole": 531.36, "r²SCAN, half a hole": 531.25, "LAK, whole hole": 531.28}, "In2GaZn (3 values)": {"r²SCAN, whole hole": 531.49, "r²SCAN, half a hole": 531.38, "LAK, whole hole": 531.33}, "InGaZn (4 values)": {"r²SCAN, whole hole": 531.72, "r²SCAN, half a hole": 531.58, "LAK, whole hole": 531.61}, "InGaZn2 (4 values)": {"r²SCAN, whole hole": 532.0, "r²SCAN, half a hole": 531.93, "LAK, whole hole": 531.86}}}, "the edge of the most changed O within 4 Å at charge 0, in eV": {"values": 32, "how_many_of_those_are_of_a_form_that": {"leaves a lasting rearrangement of the film": 2, "is shallow in r²SCAN, and may ionise in a larger cell": 2}, "mean": {"r²SCAN, whole hole": 531.89, "r²SCAN, half a hole": 531.8, "LAK, whole hole": 531.81}, "standard_deviation": {"r²SCAN, whole hole": 0.5, "r²SCAN, half a hole": 0.6, "LAK, whole hole": 0.5}, "most": {"r²SCAN, whole hole": 532.77, "LAK, whole hole": 532.72}, "mean_by_the_atom's_neighbours,_or_for_a_hydroxyl's_H_by_its_O's": {"Ga2Zn (5 values)": {"r²SCAN, whole hole": 532.36, "r²SCAN, half a hole": 532.37, "LAK, whole hole": 532.27}, "In2Ga (5 values)": {"r²SCAN, whole hole": 531.51, "r²SCAN, half a hole": 531.32, "LAK, whole hole": 531.46}, "InGa2 (4 values)": {"r²SCAN, whole hole": 532.32, "r²SCAN, half a hole": 532.32, "LAK, whole hole": 532.26}, "InGaZn (7 values)": {"r²SCAN, whole hole": 531.66, "r²SCAN, half a hole": 531.5, "LAK, whole hole": 531.58}}}, "the mean energy of the most changed O within 4 Å at charge +2, in eV": {"values": 33, "how_many_of_those_are_of_a_form_that": {"lies over another that a wider search found at its site": 3, "leaves a lasting rearrangement of the film": 11}, "mean": {"r²SCAN, whole hole": 538.38, "r²SCAN, half a hole": 538.62, "LAK, whole hole": 538.32}, "standard_deviation": {"r²SCAN, whole hole": 0.26, "r²SCAN, half a hole": 0.32, "LAK, whole hole": 0.26}, "least": {"r²SCAN, whole hole": 537.81, "r²SCAN, half a hole": 537.95, "LAK, whole hole": 537.78}, "most": {"r²SCAN, whole hole": 539.15, "r²SCAN, half a hole": 539.39, "LAK, whole hole": 539.09}, "mean_by_the_atom's_neighbours,_or_for_a_hydroxyl's_H_by_its_O's": {"GaZn3 (3 values)": {"r²SCAN, whole hole": 538.58, "r²SCAN, half a hole": 538.93, "LAK, whole hole": 538.5}, "In2Ga (5 values)": {"r²SCAN, whole hole": 538.4, "r²SCAN, half a hole": 538.59, "LAK, whole hole": 538.33}, "In2GaZn (3 values)": {"r²SCAN, whole hole": 538.14, "r²SCAN, half a hole": 538.31, "LAK, whole hole": 538.1}, "InGaZn (4 values)": {"r²SCAN, whole hole": 538.37, "r²SCAN, half a hole": 538.64, "LAK, whole hole": 538.3}, "InGaZn2 (4 values)": {"r²SCAN, whole hole": 538.4, "r²SCAN, half a hole": 538.66, "LAK, whole hole": 538.34}}}, "the mean energy of the most changed O within 4 Å at charge 0, in eV": {"values": 32, "how_many_of_those_are_of_a_form_that": {"leaves a lasting rearrangement of the film": 2, "is shallow in r²SCAN, and may ionise in a larger cell": 2}, "mean": {"r²SCAN, whole hole": 538.54, "r²SCAN, half a hole": 538.78, "LAK, whole hole": 538.49}, "standard_deviation": {"r²SCAN, whole hole": 0.28, "r²SCAN, half a hole": 0.36, "LAK, whole hole": 0.28}, "least": {"r²SCAN, whole hole": 538.03, "r²SCAN, half a hole": 538.09, "LAK, whole hole": 537.98}, "most": {"r²SCAN, whole hole": 539.03, "r²SCAN, half a hole": 539.46, "LAK, whole hole": 538.98}, "mean_by_the_atom's_neighbours,_or_for_a_hydroxyl's_H_by_its_O's": {"Ga2Zn (5 values)": {"r²SCAN, whole hole": 538.76, "r²SCAN, half a hole": 539.15, "LAK, whole hole": 538.71}, "In2Ga (5 values)": {"r²SCAN, whole hole": 538.36, "r²SCAN, half a hole": 538.52, "LAK, whole hole": 538.32}, "InGa2 (4 values)": {"r²SCAN, whole hole": 538.69, "r²SCAN, half a hole": 539.05, "LAK, whole hole": 538.64}, "InGaZn (7 values)": {"r²SCAN, whole hole": 538.62, "r²SCAN, half a hole": 538.81, "LAK, whole hole": 538.58}}}}